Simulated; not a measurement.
{"formula": "La3CuSnSe7", "space_group": "P6_3", "property": "relaxed structure and formation energy", "method": {"name": "r²SCAN+rVV10", "program": "dft", "known_error": "On compounds with a large volume per atom in our tests, it missed measured formation enthalpies by 0.06 eV per atom and volumes by 1.7% on average. Its competing phases and elements may have used any of our builds. Put on one zero, their energies agreed within 0.13 meV per atom in nine of ten, but about one magnetic run in fifty ended in another state."}, "notes": ["The values with spin–orbit coupling rest on a further run, with no atom moved. All the others leave it out.", "The hull is built from a list of measured and predicted phases of these elements, in the same method. Most of those were relaxed by a learned potential and then loosely by DFT, which in a few left the potential's cell as it was.", "In our tests the cohesive energies of 22 transition metals missed by 0.4 eV per atom on average, and a compound carries its elements' errors in proportion.", "A label such as Se1 counts that element's sites, in the structure's order.", "The formation energy is relative to double hcp La, fcc Cu, grey Sn and trigonal Se.", "Our list of phases has no other structure of this formula, so none was compared.", "r²SCAN+rVV10 puts Cu's and Ag's filled d levels too high, so such a compound's gap is typically 0.6 to 1.1 eV too narrow, and can close."], "structure": {"cell": {"a": 10.719, "c": 6.313}, "sites": [["La", "6c", 0.1372, 0.3561, 0], ["Cu", "2a", 0, 0, 0.4624], ["Sn", "2b", "1/3", "2/3", 0.5805], ["Se", "2b", "1/3", "2/3", 0.1865], ["Se", "6c", 0.0858, 0.5702, 0.7452], ["Se", "6c", 0.099, 0.2532, 0.475]], "relaxed_in": "r²SCAN+rVV10", "before_relaxation": {"source": "a calculated one from the Materials Project", "space_group": "P6_3", "cell": {"a": 10.78, "c": 6.35}, "sites": [["La", "6c", 0.1348, 0.3553, 0], ["Cu", "2a", 0, 0, 0.4647], ["Sn", "2b", "1/3", "2/3", 0.58], ["Se", "2b", "1/3", "2/3", 0.1876], ["Se", "6c", 0.0878, 0.5725, 0.7464], ["Se", "6c", 0.0973, 0.2521, 0.4752]]}}, "values": {"formation_energy_eV_per_atom": -1.654, "energy_above_hull_meV_per_atom": 0, "cohesive_energy_eV_per_atom": 4.92, "band_gap_eV": 1.58, "gap_is_direct": false, "least_direct_gap_eV": 1.61, "density_g_per_cm3": 6.09, "volume_Å3_per_atom": 26.18, "magnetic_order": "none", "formation_energy_with_spin_orbit_eV_per_atom": -1.653, "band_gap_with_spin_orbit_eV": 1.5, "least_direct_gap_with_spin_orbit_eV": 1.55, "dimensions_of_bonding": 3, "is_polar": true, "nearest_neighbours_Å": {"Cu–Se": 2.37, "Sn–Se": 2.49, "La–Se": 2.96}, "neighbours": {"La": "8 Se at 2.96 to 3.45 Å and 1 Cu at 3.34 Å", "Cu": "3 Se at 2.37 Å, 2 Cu at 3.16 Å and 3 La at 3.34 Å [CuSe₃ trigonal plane]", "Sn": "4 Se (1 at 2.49 and 3 at 2.54 Å) [SnSe₄ tetrahedron, angles 104 to 114°]", "Se1": "1 Sn at 2.49 Å and 3 La at 3.14 Å", "Se2": "1 Sn at 2.54 Å and 3 La (1 at 3.07, 1 at 3.16 and 1 at 3.26 Å)", "Se3": "1 Cu at 2.37 Å and 4 La at 2.96 to 3.45 Å"}, "shortest_distances_of_other_pairs_Å": {"La–Sn": 3.94}, "lowest_mixture_of_other_formulas": [{"formula": "La2SnSe5", "space_group": "Pbam", "share_of_atoms": 0.667, "formation_energy_eV_per_atom": -1.667, "structure_is_by_analogy": true}, {"formula": "LaCuSe2", "space_group": "P2_1/c", "share_of_atoms": 0.333, "formation_energy_eV_per_atom": -1.548, "structure_is_from": "the Materials Project"}], "energy_above_that_mixture_meV_per_atom": -26}, "measured": ["Measured: density 6.1208 g/cm³ (hexagonal, calculated from X-ray cell)."], "notes_on_the_results": {"notes": ["DFT reaches this structure both by itself and after a learned potential has taken the relaxation's first steps. No distortion of lower symmetry was looked for, except any that an order of spins or orbitals brings, so the crystal may be unstable against one.", "Through its 8 Se, La shares faces with 2 La, edges with 4 La, 1 Cu and 1 Sn, and corners with 6 La, 2 Cu and 2 Sn. Through its 3 Se, Cu shares edges with 3 La, and corners with 6 La. Through its 4 Se, Sn shares edges with 3 La, and corners with 6 La.", "No moments survive from a start with parallel spins.", "The band gap is indirect, from a point near k = (0, 0, 0.14) to a point near k = (0, 0, 0.33). At their nearest, the two edges' k-points lie 0.19 Å⁻¹ apart. The least direct gap lies at a point near k = (0, 0, 0.31). Here k is in the reciprocal axes of the conventional cell."]}, "run_times": {"relaxation_and_ground_state": ["The learned potential PET-MAD, first guess at the structure, which DFT may not use (24 atoms): 11 s on 4 vCPUs (AMD EPYC).", "r²SCAN+rVV10 single point, 3 runs (24 atoms): from 21 s to 28 s (both of those: 36 k-points, spin-polarised) on 16 vCPUs (AMD EPYC), summing to 70 s.", "r²SCAN+rVV10 single point (24 atoms, 16 k-points): 20 s on 4 vCPUs (AMD EPYC).", "r²SCAN+rVV10 relaxation, 2 runs (24 atoms): 15 s (12 k-points, 5 steps) and 36 s (36 k-points, 7 steps) on 16 vCPUs (AMD EPYC).", "r²SCAN+rVV10 single point with band energies, 2 runs (24 atoms, 36 k-points): 30 s (bands at 18 k-points) and 51 s (bands at 38 k-points) on 16 vCPUs (AMD EPYC).", "r²SCAN+rVV10+SOC single point with band energies (24 atoms, 16 k-points, bands at 13 k-points): 66 s on 16 vCPUs (AMD EPYC).", "Together these used 74 vCPU-minutes."]}}